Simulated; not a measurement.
{"formula": "SrLa2HfO6", "space_group": "R3", "property": "relaxed structure and formation energy", "method": {"name": "r²SCAN", "program": "dft", "known_error": "On oxides and halides in our tests, it missed measured formation enthalpies by 0.07 eV per atom and volumes by 1% on average. Its competing phases and elements may have used one too. Put on one zero, their energies agreed within 0.13 meV per atom in nine of ten, but about one magnetic run in fifty ended in another state."}, "notes": ["A learned potential took the relaxation's first steps, and DFT finished it. No distortion of lower symmetry was looked for, except any that an order of spins or orbitals brings, so the crystal may be unstable against one.", "The values with spin–orbit coupling rest on a further run, with no atom moved. All the others leave it out.", "The hull is built from a list of measured and predicted phases of these elements, in the same method. Most of those were relaxed by a learned potential and then loosely by DFT, which in a few left the potential's cell as it was.", "In our tests the cohesive energies of 22 transition metals missed by 0.4 eV per atom on average, and a compound carries its elements' errors in proportion.", "A label such as La1 counts that element's sites, in the structure's order.", "Our list of phases has no other structure of this formula, so none was compared.", "The gap in r²SCAN is typically 20 to 30% too narrow, by our tests."], "structure": {"cell": {"a": 6.019, "c": 15.192}, "sites": [["Sr", "3a", 0, 0, 0], ["La", "3a", 0, 0, 0.228], ["La", "3a", 0, 0, 0.7294], ["Hf", "3a", 0, 0, 0.5098], ["O", "9b", 0.0538, 0.3409, 0.1129], ["O", "9b", 0.0648, 0.6626, 0.2699]], "relaxed_in": "r²SCAN", "before_relaxation": {"source": "a calculated one from the Alexandria database", "space_group": "R3", "cell": {"a": 6.033, "c": 15.398}, "sites": [["Sr", "3a", 0, 0, 0], ["La", "3a", 0, 0, 0.2263], ["La", "3a", 0, 0, 0.7285], ["Hf", "3a", 0, 0, 0.5112], ["O", "9b", 0.0509, 0.3414, 0.1149], ["O", "9b", 0.0669, 0.6669, 0.271]]}}, "values": {"formation_energy_eV_per_atom": -3.592, "energy_above_hull_meV_per_atom": 75, "cohesive_energy_eV_per_atom": 6.9, "band_gap_eV": 4.72, "gap_is_direct": false, "least_direct_gap_eV": 5.0, "density_g_per_cm3": 6.69, "volume_Å3_per_atom": 15.89, "magnetic_order": "none", "formation_energy_with_spin_orbit_eV_per_atom": -3.592, "band_gap_with_spin_orbit_eV": 4.71, "least_direct_gap_with_spin_orbit_eV": 5.0, "dimensions_of_bonding": 3, "is_polar": true, "nearest_neighbours_Å": {"Hf–O": 2.08, "La–O": 2.34, "Sr–O": 2.42}, "neighbours": {"Sr": "6 O (3 at 2.42 and 3 at 2.57 Å) [SrO₆ octahedron, angles 80 to 105°]", "La1": "6 O (3 at 2.34 and 3 at 2.59 Å)", "La2": "6 O (3 at 2.43 and 3 at 2.50 Å) [LaO₆ octahedron, angles 68 to 111°]", "Hf": "6 O (3 at 2.08 and 3 at 2.14 Å) [HfO₆ octahedron, angles 81 to 100°]", "O1": "1 Hf at 2.08 Å, 2 La at 2.43 and 2.59 Å and 1 Sr at 2.57 Å", "O2": "1 Hf at 2.14 Å, 2 La at 2.34 and 2.50 Å and 1 Sr at 2.42 Å"}, "shortest_distances_of_other_pairs_Å": {"La–Hf": 3.34, "Sr–La": 3.46}, "lowest_mixture_of_other_formulas": [{"formula": "La2O3", "space_group": "P-3m1", "share_of_atoms": 0.5, "formation_energy_eV_per_atom": -3.683, "structure_is_from": "the Materials Project"}, {"formula": "SrHfO3", "space_group": "Pnma", "share_of_atoms": 0.5, "formation_energy_eV_per_atom": -3.652, "structure_is_from": "the Materials Project"}], "energy_above_that_mixture_meV_per_atom": 75}, "notes_on_the_results": {"notes": ["Through its 6 O, Sr shares a face with 1 La, edges with 3 La, and corners with 3 La and 6 Hf. Through its 6 O, La1 shares a face with 1 Sr, edges with 3 Hf, and corners with 3 Sr and 6 La (La–O–La 117 to 126°). Through its 6 O, La2 shares a face with 1 Hf, edges with 3 Sr, and corners with 6 La (La–O–La 117 to 126°) and 3 Hf. Through its 6 O, Hf shares a face with 1 La, edges with 3 La, and corners with 6 Sr and 3 La.", "The formation energy is relative to fcc Sr (ferromagnetic in r²SCAN, unlike the real metal; the moments lower that metal by about 8 meV per Sr atom), double hcp La, hcp Hf and O₂ molecules.", "No moments survive from a start with parallel spins.", "The band gap is indirect, from a point near k = (0.53, −0.45, 0.56) to Γ. The least direct gap lies at Γ. Here k is in the reciprocal axes of the conventional cell."]}, "run_times": {"relaxation_and_ground_state": ["The learned potential PET-MAD, first guess at the structure, which DFT may not use (10 atoms): 13 s on 4 vCPUs (AMD EPYC).", "r²SCAN single point, 3 runs (10 atoms): from 8 s (50 k-points) to 16 s (6×6×6 k-mesh) on 4 vCPUs (AMD EPYC), summing to 37 s.", "r²SCAN relaxation (10 atoms, 4×4×4 k-mesh, 6 steps): 15 s on 4 vCPUs (AMD EPYC).", "r²SCAN single point with band energies, 3 runs (10 atoms, 4×4×4 k-mesh): from 10 s (bands at 18 k-points) to 19 s (bands at 81 k-points) on 4 vCPUs (AMD EPYC), summing to 39 s.", "r²SCAN+SOC single point with band energies (10 atoms, 50 k-points, bands at 11 k-points): 13 s on 16 vCPUs (AMD EPYC).", "Together these used 10 vCPU-minutes."]}}